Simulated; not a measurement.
{"molecule": "In(OiPr)", "what": "The cross section and rate for the ionisation of isopropoxoindium by electrons, with its polarisability, in the gas", "formula": "C3H7InO", "ligands": {"OiPr": "isopropoxo"}, "about": "Each species is calculated as one molecule in vacuum, in its lowest form found. Molecules are chosen to fill series, and some have never been made.", "series": ["The ions of M(OiPr), in the gas", "The ions of InX, in the gas", "The ions of InHₙ(OiPr), in the gas", "The ions of InMeₙ(OiPr), in the gas", "The ions of InClₙ(OiPr), in the gas", "The ions of In(OiPr)ₙ, in the gas"], "method": {"structure": "The lowest form found of the neutral, a singlet, from starts that the learned potential OrbMol-v2 proposed. It was relaxed in ωB97X-D3(BJ), in PySCF.", "cross_section": "The binary-encounter-Bethe (BEB) model of Kim and Rudd (Phys. Rev. A 50, 3954), a formula with no fitted constant, on the binding and kinetic energies of Hartree–Fock orbitals from PySCF 2.15.1. Those are in def2-TZVP. The level with the largest share (74%) of the orbital that ωB97X-D3(BJ)'s ion lacks is moved to ωB97M-V's vertical ionisation energy, as is any that lies above that, and the others keep Hartree–Fock's energies, which are often too deep. The rates depend strongly on those levels, so they're rougher than the peak. It's the total over all the ions that a collision gives, but leaves out excitation followed by autoionisation. Orbitals of like energies are listed together. Atoms beyond Ne have that basis uncontracted, and SBKJC core potentials, after Huo and Kim (Chem. Phys. Lett. 319, 576). Ionisation from those cores is left out.", "on_G₀W₀'s_levels": "The same sum, on ωB97X-D3(BJ)'s orbitals in that basis, with their binding energies from PySCF's G₀W₀ (density-fitted, by analytic continuation), and with no level moved. Each estimates a band of the photoelectron spectrum, without spin–orbit coupling, though beyond about 20 eV a real band often breaks up into satellites. Levels that DFT puts deeper than 40 eV only keep DFT's energies, and are marked so. A level's make-up is Löwdin's, in the free atoms' orbitals.", "dipole_and_polarisability": "ωB97M-V without its VV10 term, in PySCF, with all electrons in x2c-TZVPPall and diffuse functions. The polarisability is the electronic part alone, from the dipole in small static fields."}, "checks_against_measurements": ["On 13 measured peak cross sections of main-group molecules (etchants, CO2 and halides of Si, Ga, Ge and Sn), BEB on Hartree–Fock's levels is off by a mean of 1.54 Å² (20.6%), and it misses the limits that were set beforehand (20% in values, 50% in their differences, and 85% of those with the right sign). Its mean signed error is -9.8%, and its largest is 3.71 Å². Its differences between related molecules are 38% off, and 10 of the 11 that are clearly not zero have the right sign. On those 13, BEB on G₀W₀'s levels is off by 22.7%, and misses the limits too. On 7 more (alcohols, oxides of nitrogen and C2H2), which are too few to judge, the two are off by 12.5% and 20.6%, or 16.1% and 19.5% with a rough value for SiMe4.", "The rates, and the cross sections away from the peak, aren't checked.", "On 240 measured photoelectron bands up to 20 eV, of 50 small closed-shell molecules with no metal (matched in order), G₀W₀ is off by a mean of 0.24 eV (1.6%) and at most 1.0 eV, which passes the limit of 3% that was set beforehand. On 58 measured first bands of closed shells, many with heavy atoms, G₀W₀ is off by a mean of 0.15 eV (1.3%) and at most 0.5 eV, which passes the limit of 3% that was set beforehand. Radicals' aren't checked.", "On 16 measured polarisabilities (of hydrides, halides, three metallocenes and OsO4), ωB97M-V is off by a mean of 0.31 Å³ (3.6%), which passes the limit of 6% that was set beforehand, as do its trends. It had no case like this one, so this counts as unchecked."], "vertical_ionisation_energy_eV": {"ωB97M-V": 8.54, "PBE0-D3(BJ)": 8.32, "r²SCAN-D4": 8.27, "B2GP-PLYP-D3(BJ)": 8.6, "CCSD(T)": 8.65}, "Hartree–Fock_orbitals_[binding_eV,kinetic_eV,electrons]": [[8.7, 26.5, 2, "moved to the ionisation energy"], [10.6, 52.2, 2], [11.3, 47.2, 2], [13.4, 34.8, 4], [14.3, 37.0, 2], [14.5, 27.8, 2], [15.8, 33.0, 2], [16.3, 35.4, 2], [17.1, 30.6, 2], [20.9, 40.4, 2], [25.2, 35.4, 2], [26.9, 90.7, 2], [27.5, 122.7, 8], [28.1, 69.6, 2], [34.9, 67.7, 2], [96.9, 89.5, 6], [144.3, 59.7, 2], [305.3, 435.9, 6], [557.5, 794.4, 2]], "BEB_cross_section_Å²": {"10 eV": 0.322, "12 eV": 0.923, "15 eV": 2.2, "20 eV": 5.01, "30 eV": 9.07, "50 eV": 12.7, "70 eV": 13.7, "100 eV": 13.5, "200 eV": 11.0, "500 eV": 6.68, "1000 eV": 4.12}, "its_peak": {"eV": 78, "Å²": 13.7}, "BEB_rate_coefficient_for_Maxwellian_electrons_m³_per_s": {"kT = 2 eV": {"value": 4.8e-16, "with_the_methods'_highest_and_lowest_ionisation_energies": [4.6e-16, 5.5e-16]}, "kT = 3 eV": {"value": 3.3e-15, "with_the_methods'_highest_and_lowest_ionisation_energies": [3.2e-15, 3.6e-15]}, "kT = 5 eV": {"value": 1.9e-14, "with_the_methods'_highest_and_lowest_ionisation_energies": [1.9e-14, 2e-14]}, "kT = 10 eV": {"value": 9.4e-14, "with_the_methods'_highest_and_lowest_ionisation_energies": [9.3e-14, 9.7e-14]}}, "on_G₀W₀'s_levels": {"G₀W₀_levels_[binding_eV,kinetic_eV,electrons,make-up]": [[8.7, 40.2, 2, "38% O 2p, 37% In 5s"], [9.2, 55.0, 2, "69% O 2p"], [10.4, 42.5, 2, "36% O 2p, 33% In 5s"], [12.5, 34.3, 4, "53% C 2p, 34% H 1s"], [13.4, 34.4, 2, "47% C 2p, 26% H 1s"], [13.7, 29.4, 2, "54% C 2p, 33% H 1s"], [14.6, 32.1, 2, "61% C 2p, 21% H 1s"], [15.0, 36.1, 2, "50% C 2p, 21% O 2p"], [15.7, 31.1, 2, "57% C 2p, 22% H 1s"], [18.7, 41.8, 2, "27% C 2p, 26% H 1s"], [22.3, 36.8, 2, "48% C 2s, 33% H 1s"], [23.6, 100.9, 2, "70% In 4d"], [24.3, 121.1, 8, "100% In 4d"], [24.4, 58.5, 2, "39% C 2s, 23% In 4d"], [29.2, 67.1, 2, "59% O 2s"], [84.6, 89.8, 6, "100% In 4p", "DFT's"], [127.8, 60.5, 2, "100% In 4s", "DFT's"], [279.4, 435.5, 6, "99% C 1s", "DFT's"], [521.3, 793.9, 2, "100% O 1s", "DFT's"]], "BEB_cross_section_Å²": {"10 eV": 0.294, "12 eV": 1.01, "15 eV": 2.62, "20 eV": 5.86, "30 eV": 10.5, "50 eV": 14.4, "70 eV": 15.4, "100 eV": 15.1, "200 eV": 12.3, "500 eV": 7.43, "1000 eV": 4.57}, "its_peak": {"eV": 76, "Å²": 15.4}, "BEB_rate_coefficient_for_Maxwellian_electrons_m³_per_s": {"kT = 2 eV": 5.3e-16, "kT = 3 eV": 3.7e-15, "kT = 5 eV": 2.2e-14, "kT = 10 eV": 1.1e-13}, "agreement": "Its first level, at 8.70 eV, is 2% above ωB97M-V's vertical ionisation energy without its spin–orbit shift. Its peak is 12% above that on Hartree–Fock's levels, and its rate at kT = 3 eV is 14% above theirs."}, "in_ωB97M-V": {"dipole_moment_D": 1.5, "mean_polarisability_Å³": 12.9}, "atoms_in_ωB97X-D3(BJ)_Å": "In 0.000 0.000 0.000; C -0.764 -3.976 -0.295; C -0.988 -2.757 -1.185; C -2.393 -2.188 -0.992; O -0.007 -1.790 -0.933; H 0.250 -4.357 -0.432; H -0.885 -3.697 0.757; H -1.474 -4.776 -0.526; H -0.895 -3.080 -2.234; H -2.532 -1.882 0.053; H -2.541 -1.314 -1.634; H -3.167 -2.922 -1.232", "run_times": ["ωB97X-D3(BJ) relaxations of a neutral species, with its vibrations, and its single points in four functionals and with spin–orbit coupling, and its ions at that structure, its Hartree–Fock orbitals and its dipole in small fields, in PySCF (12 atoms): 643 s on 8 vCPUs (AMD EPYC).", "ωB97X-D3(BJ) single points of a neutral and its cation, with the neutral's Hartree–Fock orbitals and G0W0 levels, in PySCF (12 atoms): 66 s on 4 vCPUs (AMD EPYC)."]}